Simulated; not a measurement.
{"formula": "Y2InGe2", "space_group": "P4/mbm", "property": "electric field gradients and quadrupole couplings", "method": {"name": "r²SCAN", "program": "dft", "known_error": "In our tests on 74 crystals, 83 quadrupole couplings of various elements lay typically 10% from the measured ones, and within 25% four times in five, though small ones can be far off."}, "notes": ["The gradients are for atoms at rest. Vzz is the tensor's principal value of largest size. A coupling is the size of eQVzz/h, for the isotope's tabulated quadrupole moment Q (Stone, IAEA, INDC(NDS)-0833, 2021).", "Spin–orbit coupling is left out, which can move the gradients at and beside In. In our tests it moved some heavy elements' by next to nothing, and Bi's in Bi₂Se₃ by over half."], "caution": "Some of these results are doubtful; see the notes after them.", "structure": {"cell": {"a": 7.367, "c": 4.203}, "sites": [["Y", "4g", 0.1786, 0.6786, 0], ["In", "2b", 0, 0, 0.5], ["Ge", "4h", 0.3793, 0.8793, 0.5]], "relaxed_in": "r²SCAN", "starting_structure": "a calculated one from the Materials Project"}, "values": {"sites": {"Y": {"Vzz_1e21_V_per_m2": 5.13, "asymmetry": 0.35}, "In": {"Vzz_1e21_V_per_m2": -7.74, "asymmetry": 0.0, "Vzz_axis": "along c", "isotope": "115In", "quadrupole_coupling_size_MHz": 144, "highest_NQR_line_MHz": 24.1}, "Ge": {"Vzz_1e21_V_per_m2": -11.2, "asymmetry": 0.16, "isotope": "73Ge", "quadrupole_coupling_size_MHz": 53.3, "highest_NQR_line_MHz": 8.86}}}, "ground_state": {"method": "r²SCAN", "program": "dft", "energy_above_hull_meV_per_atom": 0, "magnetic_order": "none"}, "notes_on_the_results": {"notes": ["By Löwdin's projections, In's p orbital along the axis of Vzz holds 0.85 electrons, and the two across it 0.63 each on average. These counts move charge from anions to cations, so they compare only between sites with like neighbours, and to about 0.03 electron. In our tests such counts followed large changes of a gradient, but not always those of about 10%.", "At Y and Ge, a coarser mesh of k-points may change the gradient by up to a quarter, or by 0.04 × 10²¹ V/m² where it is small."]}, "run_times": {"this_property": ["r²SCAN single point with electric field gradients (10 atoms, 1,664 k-points): 16 s on 16 vCPUs (AMD EPYC).", "r²SCAN single point with electric field gradients (10 atoms, 792 k-points): 28 s on 4 vCPUs (AMD EPYC).", "r²SCAN single point (10 atoms, 384 k-points): 21 s on 4 vCPUs (AMD EPYC).", "Together these used 7.5 vCPU-minutes."]}}